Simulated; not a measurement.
{"formula": "K4As2O5", "space_group": "Cm", "property": "band gap", "method": {"name": "HSE06, without phonons or spin–orbit coupling, but for the values that name the coupling", "program": "dft", "known_error": "In our tests on crystals other than halides to which it gave 4 to 6 eV, HSE06 missed 14 measured band gaps by 0.4 eV on average, nearly always too narrow, and 28 edges of absorption by as much, either way."}, "notes": ["Coordinates of k are in the reciprocal axes of the conventional cell."], "caution": "The crystal's structure or ground state is in some doubt; see the notes after the results.", "structure": {"cell": {"a": 9.324, "b": 6.254, "c": 7.38, "beta": 99.43}, "sites": [["K", "2a", 0, 0, 0], ["K", "2a", 0.0097, 0, 0.508], ["K", "2a", 0.3332, 0, 0.3473], ["K", "2a", 0.6633, 0, 0.641], ["As", "2a", 0.3703, 0, 0.8386], ["As", "2a", 0.6636, 0, 0.1904], ["O", "2a", 0.5651, 0, 0.9549], ["O", "4b", 0.0885, 0.2827, 0.2866], ["O", "4b", 0.3835, 0.2161, 0.6962]], "relaxed_in": "r²SCAN", "starting_structure": "a calculated one from the Open Quantum Materials Database"}, "values": {"band_gap_eV": 4.66, "gap_type": "indirect", "valence_top_at": "zone-boundary point k = (1, 0, 0)", "conduction_bottom_at": "Γ", "least_direct_gap_eV": 4.77, "least_direct_gap_at": "Γ", "band_gap_with_spin_orbit_eV": 4.66}, "ground_state": {"method": "r²SCAN", "program": "dft", "energy_above_hull_meV_per_atom": 26, "band_gap_eV": 3.85, "magnetic_order": "none"}, "notes_on_the_results": {"notes": ["Spin–orbit coupling doesn't change the gap in r²SCAN on this structure, and so is taken not to change HSE06's.", "The remaining notes are on the crystal's structure and ground state.", "Learned potentials relaxed some other structures of this formula and put them higher, and DFT didn't calculate them, so one may still be lower."]}, "run_times": {"this_property": ["HSE06 single point with band energies (11 atoms, 30 k-points, bands at 6 k-points): 30 s on 16 vCPUs (AMD EPYC).", "r²SCAN+SOC single point with band energies (11 atoms, 48 k-points, with a search for the band edges over many further k-points): 29 s on 16 vCPUs (Intel Xeon).", "Together these used 16 vCPU-minutes.", "Of these, the runs added for a study of the band edges with spin–orbit coupling (methods run: r²SCAN+SOC) used 7.7 vCPU-minutes.", "A calculation may also rest on runs that weren't added for it."]}}